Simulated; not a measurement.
{"formula": "BaYAgO3", "space_group": "P2_1/m", "property": "orbital make-up of the electronic states", "method": {"name": "r²SCAN, with Löwdin's projections of the states", "program": "our DFT code", "known_error": "In our tests on 61 crystals, our DFT code and VASP agreed within 0.05 eV on a centre and 1 point on a share nine times in ten, but another choice of orbitals often changes a share by 10 to 60% of itself, and typically moves a centre by 0.1 eV, or by 0.3 for an early metal's d and 0.7 for a metal's p."}, "notes": ["Our DFT code projects the states on free atoms' orbitals, made orthogonal by Löwdin's method, and our own script averages over energy, so counts and shares are approximate.", "A shell's centre is the mean energy of the middle 80% of its filled states, over all its element's atoms, and its marks are the means around their 10% and 90% points. Its count includes its share of the bonds, so a formally empty shell has one too.", "What a shell has below the lowest energy that is counted, as in the 2s bands of N, O and F, is left out, so its count can be short.", "Energies are from the valence-band top, and states are counted down to −12 eV, or −17 for Ba 5p. A shell may have gaps between its marks, so its centre is a mean and needn't be a level. Weight in a distant band can pull a mark far out, and the centre too.", "The shares of the highest filled and the lowest empty state are means over any states that are degenerate with them. Those within 0.3 eV can differ, since a flatter band nearby can outweigh that state.", "The empty d shell of Ba is projected on for the shares, and not for the counts.", "The d shells of Ba and Y are wide enough to take in part of the neighbours' states, so their weight in the filled states can be too high.", "These states are calculated without spin–orbit coupling, which would split Ba 5p.", "The remaining notes are on the crystal's structure and ground state.", "r²SCAN puts Cu's and Ag's filled d levels too high, so such a compound's gap is typically 0.8 to 1.5 eV too narrow, and can close."], "caution": "Some of these results are doubtful; see the notes after them.", "structure": {"cell": {"a": 6.893, "b": 3.608, "c": 9.23, "beta": 104.18}, "sites": [["Ag", "2e", 0.1848, 0.25, 0.0023], ["Ba", "2e", 0.4601, 0.25, 0.6918], ["Y", "2e", 0.0376, 0.25, 0.3439], ["O", "2e", 0.131, 0.25, 0.7741], ["O", "2e", 0.2825, 0.25, 0.2306], ["O", "2e", 0.8083, 0.25, 0.4976]], "relaxed_in": "r²SCAN", "starting_structure": "a calculated one from the Alexandria database"}, "values": {"filled_shells": {"Ag 4d": {"electrons_per_atom": 9.7, "centre_eV": -2.72, "lower_mark_eV": -4.0, "upper_mark_eV": -0.7}, "Ba 5p": {"electrons_per_atom": 5.8, "centre_eV": -11.02, "lower_mark_eV": -11.5, "upper_mark_eV": -9.7}, "Y 4d": {"electrons_per_atom": 1.2, "centre_eV": -2.21, "lower_mark_eV": -3.9, "upper_mark_eV": -1.0}, "O 2p": {"electrons_per_atom": 5.1, "centre_eV": -1.75, "lower_mark_eV": -3.8, "upper_mark_eV": -0.5}}, "shares_within_0.3_eV_of_the_valence_band_top_percent": {"O 2p": 47, "Ag 4d": 34, "Ba 5d": 3, "Y 4d": 1, "the rest": 15}, "shares_within_0.3_eV_of_the_conduction_band_bottom_percent": {"Ba 5d": 27, "O 2p": 15, "Ag 4d": 7, "Y 4d": 4, "the rest": 47}, "shares_of_the_highest_filled_state_percent": {"Ag 4d": 41, "O 2p": 39, "Y 4d": 1, "Ba 5d": 1, "the rest": 17}, "shares_of_the_lowest_empty_state_percent": {"Ba 5d": 26, "O 2p": 12, "Ag 4d": 7, "Y 4d": 2, "the rest": 53}}, "ground_state": {"method": "r²SCAN", "program": "our DFT code", "energy_above_hull_meV_per_atom": 62, "magnetic_order": "none"}, "notes_on_the_results": {"notes": ["The highest energy at which Ba 5p holds most of the states is −10.48 eV, and the next band begins 5.75 eV above that.", "The rest of the states lies in shells that aren't named, such as most elements' outer s, or in no orbital, as between the atoms. At the conduction-band bottom it is so large that the named shells are a poor description. Most metals' empty p shells aren't projected on, so their neighbours' counts and shares take in part of that weight."]}, "run_times": {"this_property": ["Our DFT code, r²SCAN single point with density of states, 2 runs (12 atoms, 84 k-points, 945-point k-mesh for the density of states): 26 to 27 s each on 16 vCPUs (AMD EPYC).", "Of these, the runs added for the analysis of the shells (methods run: r²SCAN) used 6.9 vCPU-minutes.", "Of these, the runs added for the analysis of the band edges (methods run: r²SCAN) used 7.2 vCPU-minutes.", "A calculation may also rest on runs that weren't added for it."]}}